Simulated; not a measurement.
{"formula": "Nb5W2", "space_group": "I4/mmm", "property": "optical response and colour of a metal", "method": {"name": "r²SCAN", "program": "dft", "known_error": "In our tests on 21 metals, its reflectance near 633 nm missed the measured one by 4 percentage points in the median, but by 19 to 28 in copper, TiN and AuAl₂, and in an earlier test by 38 in VN."}, "notes": ["The spectrum is that of independent particles, without local fields or spin–orbit coupling. The free electrons' damping isn't calculated, but taken as 0.1 eV. The transitions between bands are smeared by 0.1 eV, and their lifetimes, which would smooth peaks and dips, are left out.", "A reflectance is a flat surface's at normal incidence, and the colour is that of its mirror reflection in daylight. They and ε are means over polarisations. The film is free-standing and has that mean ε, and the sunlight is AM1.5G. The sphere is far smaller than the wavelength, and a value for a range is a mean over photon energy.", "The lowest plasmon is taken as the first energy at which ε₁ rises through zero with an ε₂ under 2, or under 5 if that zero is sharp. The strongest peak of energy loss can lie far higher. Over 8 eV ε₁ often grazes zero, so the plasmon can be many eV wide, and another zero could have counted. Its energy hasn't been tested against measurement."], "values": {"unscreened_plasma_energy_of_free_electrons_eV": 7.48, "least_unscreened_plasma_energy_over_polarisations_eV": 6.34, "polarisation_of_plasmon_and_onset": "across c", "lowest_plasmon_eV": 11.55, "interband_onset_eV": null, "reflectance_percent": {"450 nm": 57, "550 nm": 58, "633 nm": 60, "650 nm": 60}, "permittivity_at_633_nm": {"ε1": -3.7, "ε2": 24}, "interband_ε2": {"0.5 eV": 67, "0.75 eV": 32, "1 eV": 22, "1.25 eV": 20, "1.5 eV": 21, "2 eV": 23, "3 eV": 19, "5 eV": 25}, "plasmonic_quality_−ε1/ε2_at_633_nm": 0.15, "colour_CIELAB": {"L*": 81, "a*": 1, "b*": 1, "C*": 1}, "sunlight_absorbed_by_an_opaque_piece_percent": 32, "daylight_through_a_10_nm_film_percent": 18, "width_of_hyperbolic_range_eV": 0.0, "absorption_of_a_small_sphere_in_water_um2_per_um3": {"400 to 700 nm": 12, "700 to 1350 nm": 4.4}, "mean_interband_ε2_from_800_to_2500_nm": 28}, "structure": {"cell": {"a": 3.246, "c": 22.97}, "sites": [["Nb", "2a", 0, 0, 0], ["Nb", "4e", 0, 0, 0.1459], ["Nb", "4e", 0, 0, 0.4272], ["W", "4e", 0, 0, 0.2833]], "relaxed_in": "r²SCAN", "starting_structure": "a calculated one from the Alexandria database"}, "ground_state": {"method": "r²SCAN", "program": "dft", "energy_above_hull_meV_per_atom": 19, "magnetic_order": "none"}, "notes_on_the_results": {"notes": ["The DFT code found the electrons' ground state again for the spectrum, with its own PAW datasets, at the structure that an earlier build had relaxed. Since the spectrum nears the absorption edge of a shell in those datasets' cores, the DFT code then generated new datasets on the fly, with more valence electrons, and repeated the SCF. The spectrum is from those. The spectrum's ε₁ includes, at each photon energy, the part from the empty bands above those that are summed, and from the atoms' cores where their datasets allow that.", "The free electrons' plasma energy is 7.48 eV (8.0 across c and 6.3 along c). The plasmon is given for light polarised across c, where the crystal conducts best. That polarisation's ε₁ first rises through zero at 3.70 eV, but with an ε₂ of 14 that is too damped to count as a plasmon. The lowest zero that is sharp, or has little loss, is the plasmon at 11.55 eV.", "Up to 8 eV, the mean ε₂ of the transitions between bands has a local peak of 25 at 4.9 eV. For light polarised across c, the ε₂ of the transitions between bands is already over 1 at 0.3 eV, the lowest energy that is looked at, so no onset is given. A clear window, in which it stays under 1 just above the plasmon, is looked for only where the plasmon lies under 5 eV.", "Between 0.5 and 5 eV, a small sphere of it in water absorbs with its most prominent peak at 3.72 eV, where its cross-section for each volume is 25 μm² per μm³ and ε is 0.23 + 14i for the polarisation that absorbs most. The sphere's plasmon needs ε₁ near −3.5 and a small ε₂.", "From 3.54 eV to 3.69 eV, ε₁ is negative for one polarisation and positive for another, and that is the widest of several such stretches. But to count as hyperbolic it has to be larger in size than ε₂ in both, and no such range is 0.05 eV wide. Within that stretch it comes nearest at 3.63 eV, where ε is −0.61 + 15i across c and 0.58 + 15i along c."]}, "run_times": {"this_property": ["r²SCAN single point with independent-particle optics (7 atoms, 484 k-points, 74 empty bands, k·p interpolation between 242 of the k-points): 2.8 min on 16 vCPUs (Intel Xeon)."]}}